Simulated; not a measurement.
{"formula": "C10H10N2O4", "space_group": "P2_1/c", "property": "orbital make-up of the electronic states", "method": {"name": "r²SCAN+rVV10, with Löwdin's projections of the states", "program": "our DFT code", "known_error": "In our tests on 61 crystals, our DFT code and VASP agreed within 0.05 eV on a centre and 1 point on a share nine times in ten, but another choice of orbitals often changes a share by 10 to 60% of itself, and typically moves a centre by 0.1 eV, or by 0.3 for an early metal's d and 0.7 for a metal's p."}, "notes": ["Our DFT code projects the states on free atoms' orbitals, made orthogonal by Löwdin's method, and our own script averages over energy, so counts and shares are approximate.", "A shell's centre is the mean energy of the middle 80% of its filled states, over all its element's atoms, and its marks are the means around their 10% and 90% points. Its count includes its share of the bonds, so a formally empty shell has one too.", "What a shell has below the lowest energy that is counted, as in the 2s bands of N, O and F, is left out, so its count can be short.", "Energies are from the valence-band top, and states are counted down to −12 eV. A shell may have gaps between its marks, so its centre is a mean and needn't be a level. Weight in a distant band can pull a mark far out, and the centre too.", "The shares of the highest filled and the lowest empty state are means over any states that are degenerate with them. Those within 0.3 eV can differ, since a flatter band nearby can outweigh that state.", "The rest of the states lies in shells that aren't named, such as most elements' outer s, or in no orbital, as between the atoms.", "The remaining notes are on the crystal's structure and ground state.", "In a crystal of molecules, the gap in r²SCAN+rVV10 was typically 35 to 45% narrower than by G₀W₀ in our tests."], "values": {"filled_shells": {"C 2p": {"electrons_per_atom": 2.5, "centre_eV": -3.99, "lower_mark_eV": -8.3, "upper_mark_eV": -1.3}, "H 1s": {"electrons_per_atom": 0.7, "centre_eV": -3.62, "lower_mark_eV": -8.8, "upper_mark_eV": -1.0}, "O 2p": {"electrons_per_atom": 4.4, "centre_eV": -3.03, "lower_mark_eV": -7.2, "upper_mark_eV": -0.2}, "N 2p": {"electrons_per_atom": 3.4, "centre_eV": -2.23, "lower_mark_eV": -3.2, "upper_mark_eV": -0.6}}, "shares_within_0.3_eV_of_the_valence_band_top_percent": {"O 2p": 71, "N 2p": 15, "C 2p": 11, "H 1s": 1, "the rest": 3}, "shares_within_0.3_eV_of_the_conduction_band_bottom_percent": {"C 2p": 58, "N 2p": 22, "O 2p": 17, "H 1s": 1, "the rest": 2}, "shares_of_the_highest_filled_state_percent": {"O 2p": 66, "N 2p": 19, "C 2p": 10, "H 1s": 1, "the rest": 3}, "shares_of_the_lowest_empty_state_percent": {"C 2p": 58, "N 2p": 22, "O 2p": 17, "H 1s": 1, "the rest": 2}}, "structure": {"cell": {"a": 10.344, "b": 4.352, "c": 12.341, "beta": 113.49}, "sites": [["C", "4e", 0.0604, 0.014, 0.4913], ["C", "4e", 0.0877, 0.6817, 0.902], ["C", "4e", 0.1687, 0.223, 0.5567], ["C", "4e", 0.256, 0.6895, 0.3251], ["C", "4e", 0.4079, 0.7379, 0.8535], ["H", "4e", 0.1874, 0.7471, 0.2344], ["H", "4e", 0.2388, 0.0497, 0.8425], ["H", "4e", 0.4214, 0.4973, 0.8357], ["H", "4e", 0.4445, 0.6224, 0.298], ["H", "4e", 0.474, 0.7121, 0.4456], ["O", "4e", 0.0056, 0.6255, 0.3431], ["O", "4e", 0.212, 0.6186, 0.9015], ["N", "4e", 0.2631, 0.1131, 0.102]], "relaxed_in": "r²SCAN+rVV10", "starting_structure": "a measured one from the Crystallography Open Database"}, "ground_state": {"method": "r²SCAN+rVV10", "program": "our DFT code", "energy_above_hull_meV_per_atom": 317, "magnetic_order": "none"}, "notes_on_the_results": {"notes": ["The remaining notes are on the crystal's structure and ground state.", "Its volume ends 7% smaller than in the measured structure from which it began. The calculation leaves out thermal and zero-point expansion.", "Another structure of this formula, a measured one (COD 2218458) in space group P2_12_12_1, made of separate C₅H₅O₂N molecules, lies 143 meV per atom below the crystal."]}, "run_times": {"this_property": ["Our DFT code, r²SCAN+rVV10 single point with density of states (52 atoms, 54 k-points, 390-point k-mesh for the density of states): 58 s on 16 vCPUs (AMD EPYC)."]}}